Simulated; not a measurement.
{"step": "SiH4* → SiH3* + H*", "covered_by": "CH3*, 6 in the cell, or 3.8 a nm²", "face": "PtSi(011)", "about": "Part of a network of reactions for the thermal atomic layer deposition of PtSi on itself. The slab was cut from the crystal at rev-vdW-DF2's lattice (a = 5.657, b = 3.626, c = 5.967 Å), and is 8.2 Å thick, with its lowest 50% of atoms held and Si outermost. In rev-vdW-DF2 it had the lowest surface energy of 37 endings of 9 low-index faces that aren't polar, each in its smallest cell, at chemical potentials midway between those of the film's equilibria with its two neighbouring solids. In rev-vdW-DF2's tests of this slab with Cl, CO and an adatom, a finer k-mesh than the energies' moved an energy of adsorption by up to 0.02 eV (1.4%), and more held layers by 0.11 eV (9.7%), where the percentages are of those energies' mean size.", "method": "Plane-wave PAW DFT in our DFT code. rev-vdW-DF2 made the structures and vibrations, from starts that learned potentials proposed, and r²SCAN+rVV10, optB88-vdW and RPBE are single points on those structures. optB88-vdW is close kin to rev-vdW-DF2, so their agreement shows little. RPBE has no dispersion, so it binds large fragments too weakly, to the slab and to each other. A star marks what is adsorbed. Energies are electronic, with no zero-point energy unless they say so. PET-MAD ran with D3 dispersion. The slab is Pt48Si48, with its lowest 48 atoms held, in a cell of 1.58 nm² by 25 Å, with a dipole correction. Its k-mesh is 2×2 shifted for structures and 2×2 shifted for energies, which are extrapolated from a Gaussian smearing of 0.2 eV. Each energy had a search for lower electronic states. rev-vdW-DF2's also tested for a magnet, and the other methods have spin only where it found one. In a bond or a structure the slab's atoms are marked (s) and the layer's (l), and z is from the slab's highest atom under the layer alone. Atoms count as bonded within 1.22 times the sum of their covalent radii plus 0.1 Å, and hollows of different stacking aren't told apart. Wavenumbers are with the slab held still, so by the reduced mass the stretch of a bond to one of its atoms is too low, by up to about half where that atom is much the lighter. The layer is held still too, so the stretch of a heavy atom's bond to one of its light atoms can be several times too low. The layer's copies are spectators, and whatever the equation names is added to them. Every structure has that same count, which stay whole on the slab but are arranged anew, and its energy is taken against the layer alone, as its own search arranged it, which needn't be the lowest way. What is added can squeeze the spectators into the rest of a small cell, which can cost more than on a wide face at this coverage. Only a metal atom that is added, bare or in a complex, may bond to spectators, and not if one of its ligands is their like. Any other bond to one counts as another species, and so as another step. Whether such a layer would form, or last at a process's temperature, isn't tested here. Each reactant and product is at its lowest found, in a cell of its own with the whole layer. But SiH4* was sought by landing the free molecule, so a lower form may lie behind a barrier. A path may pass through such a form, and the values still count from the given one.", "the_layer_alone_in_rev-vdW-DF2": {"copies_by_their_bonds": {"C to 1 Si": 6}}, "search": "The learned potential PET-MAD began 18 scans and 40 guesses with the bonds half made, tried tops in 112 further arrangements of the spectators, and refined the lowest. DFT tried 3 of its lowest paths, and a lower one may exist. Moves between sites, of the spectators too, are taken to be faster than the step.", "known_errors": ["Against 15 barriers of small molecules on Ru, Rh, Ir and NiAl, derived from measurements (three are those of functionals that match molecular beams, one of them RPBE), the mean absolute error was 0.41 eV (46% of the mean size) in rev-vdW-DF2, 0.50 (55%) in r²SCAN+rVV10, 0.35 (39%) in optB88-vdW and 0.16 (18%) in RPBE. On average rev-vdW-DF2 put the 7 from the gas 0.56 eV (77%) too low, the 5 splittings on the surface 0.29 eV (31%) too low and the 3 recombinations 0.28 eV (22%) too high. In rev-vdW-DF2, 29 differences between them of over 0.2 eV (0.87 on average) were 58% off, and 86% had the right sign. So rev-vdW-DF2 missed our pass mark (0.2 eV and 25%, with differences under 50% off and 85% right in sign). RPBE met it. Trends between faces are barely tested. No measured case had a halogen, a precursor or a large ligand, or was on Mo or a silicide.", "That check is of clean faces. Among spectators only two values were checked, water's binding among O on Ru and CO's barrier to burning among O on Rh (with 0.44 of a layer, against the measured 0.5), and the mean absolute error was 0.18 eV (20% of the mean size) in rev-vdW-DF2, 0.33 (37%) in r²SCAN+rVV10, 0.18 (21%) in optB88-vdW and 0.27 (30%) in RPBE. These are too few for a pass.", "A lower arrangement may exist. A fragment that is no step's reactant has seldom had such a start.", "Of 161 random states and tops on covered faces, a search twice as long from another seed found one lower by over 0.1 eV for 29 (18%), by 1.12 eV at most, and only a higher one for 25. It found one for 1 of the 2 that had none.", "In 14 random cases with no spin in the narrower cells, VASP's r²SCAN+rVV10 gave the saddles' heights over their two ends within 0.008 eV of this program's on average (1.0% of their mean size), and 0.04 eV at worst."], "outcome": "The top is a saddle that was converged on DFT's forces, with a negative curvature along its mode. DFT relaxations from its two sides gave the structures before and after it. Those could stop at 0.05 eV/Å, so either may be a shelf and no true minimum.", "top_above_the_reactants_eV": {"covered": {"rev-vdW-DF2": 0.58, "r²SCAN+rVV10": 0.45, "optB88-vdW": 0.69, "RPBE": 0.76, "range": "0.31 eV, 50% of their mean size (0.24 eV without RPBE)"}, "clean": {"rev-vdW-DF2": 0.4, "r²SCAN+rVV10": 0.3, "optB88-vdW": 0.49, "RPBE": 0.53}}, "top_above_the_free_molecule_eV": {"covered": {"rev-vdW-DF2": 0.32, "r²SCAN+rVV10": 0.18, "optB88-vdW": 0.36, "RPBE": 0.91, "range": "0.73 eV, 165% of their mean size (0.18 eV without RPBE)", "signs": "agree"}, "clean": {"rev-vdW-DF2": 0.18, "r²SCAN+rVV10": 0.06, "optB88-vdW": 0.21, "RPBE": 0.65}}, "top_above_the_products_eV": {"covered": {"rev-vdW-DF2": 1.82, "r²SCAN+rVV10": 1.97, "optB88-vdW": 1.86, "RPBE": 1.95, "range": "0.15 eV, 8% of their mean size (0.15 eV without RPBE)"}, "clean": {"rev-vdW-DF2": 1.72, "r²SCAN+rVV10": 1.92, "optB88-vdW": 1.75, "RPBE": 1.84}}, "reaction_energy_eV": {"covered": {"rev-vdW-DF2": -1.24, "r²SCAN+rVV10": -1.53, "optB88-vdW": -1.17, "RPBE": -1.18, "range": "0.36 eV, 28% of their mean size (0.36 eV without RPBE)", "signs": "agree"}, "clean": {"rev-vdW-DF2": -1.32, "r²SCAN+rVV10": -1.63, "optB88-vdW": -1.26, "RPBE": -1.31}}, "rise_of_the_top_from_the_clean_face_eV": {"rev-vdW-DF2": 0.14, "r²SCAN+rVV10": 0.12, "optB88-vdW": 0.15, "RPBE": 0.26, "range": "0.14 eV, 84% of their mean size (0.03 eV without RPBE)", "signs": "agree"}, "rates": {"about": "By transition-state theory, at kT/h over the highest in free energy of the top and the two sides, with no tunnelling, diffusion or count of equivalent paths. Where two fragments meet, a constant is per site, and is to be multiplied by both coverages. The adsorbate's atoms vibrate harmonically on a rigid slab, with imaginary modes and those under 50 cm⁻¹ raised to that, which understates the entropy of what is loosely bound. They leave out the layer's own vibrations and the entropy of its arrangements.", "°C": [200, 300, 400], "forward": {"rev-vdW-DF2_zero_point_change_to_the_top_eV": -0.04, "rev-vdW-DF2_prefactor_over_the_top_at_300_°C_per_s": "2.1e+11", "log10_rate_constant_per_s": {"rev-vdW-DF2": [5.7, 6.6, 7.3], "r²SCAN+rVV10": [7.0, 7.8, 8.3], "optB88-vdW": [4.4, 5.6, 6.5], "RPBE": [3.7, 5.0, 5.9], "range": [3.3, 2.8, 2.4], "range_without_RPBE": [2.6, 2.2, 1.8]}}, "backward": {"rev-vdW-DF2_zero_point_change_to_the_top_eV": -0.04, "rev-vdW-DF2_prefactor_over_the_top_at_300_°C_per_s": "6.6e+12", "log10_rate_constant_per_s": {"rev-vdW-DF2": [-6.1, -2.8, -0.4], "r²SCAN+rVV10": [-7.8, -4.2, -1.6], "optB88-vdW": [-6.5, -3.1, -0.8], "RPBE": [-7.5, -3.9, -1.4], "range": [1.7, 1.4, 1.2], "range_without_RPBE": [1.7, 1.4, 1.2]}}, "from_the_gas": {"about": "Of an ideal gas that is trapped at every collision, and then either leaves or takes this step, on 15 sites a nm². It assumes a free way to where the path begins, which may be a ready hole in the layer, so the real chance may be orders of magnitude lower.", "collisions_per_site_and_s_at_10_Pa": [14000.0, 13000.0, 12000.0], "log10_chance_per_collision_if_the_way_in_is_free": {"rev-vdW-DF2": [-5.7, -5.0, -4.5], "r²SCAN+rVV10": [-4.2, -3.8, -3.5], "optB88-vdW": [-6.1, -5.4, -4.8], "RPBE": [-12.1, -10.3, -9.0], "range": [7.9, 6.5, 5.5], "range_without_RPBE": [1.9, 1.6, 1.3]}}}, "in_rev-vdW-DF2": {"apart": {"SiH4*": "it lies clear of the slab", "H*": "H to 1 Si", "SiH3*": "Si to 1 Si"}, "along_the_path": {"before": {"eV_against_the_top_on_the_structures_mesh": -0.5, "parting_Si1–H2_Å": 1.49, "bonded": "it lies clear of the slab"}, "top": {"eV_against_the_top_on_the_structures_mesh": 0.0, "parting_Si1–H2_Å": 1.69, "bonded": "Si to 1 Si; H to 1 Si"}, "after": {"eV_against_the_top_on_the_structures_mesh": -1.05, "parting_Si1–H2_Å": 3.62, "bonded": "Si to 1 Si; H to 1 Pt"}}, "at_the_top": {"bonds_to_the_slab_Å": {"Si1–Si(s)": [2.62], "H2–Si(s)": [1.65]}, "own_bonds_Å": {"Si1–H2": 1.69, "Si1–H3": 1.5, "Si1–H4": 1.49, "Si1–H5": 1.49}, "bader_charge_e": -0.23, "bader_charges_e": {"Si1": 2.42, "H2": -0.75, "H3": -0.64, "H4": -0.64, "H5": -0.62}, "work_function_eV": {"the_layer_alone": 4.23, "with_it": 4.07}, "wavenumbers_cm-1": "275i 53 80 174 328 389 666 770 867 907 979 1384 2097 2134 2173", "to_the_nearest_spectators_Å": ["H5–H(l) 3.05", "Si1–H(l) 3.44", "Si1–H(l) 3.51"], "structure_Å": "Si1 0.00 0.00 2.10; H2 1.44 -0.61 1.46; H3 0.76 0.89 3.03; H4 -0.42 -1.26 2.77; H5 -1.15 0.76 1.53; Si(s) 1.20 -0.49 -0.17; H(l) -3.91 1.78 2.35; H(l) 3.24 1.16 2.26; H(l) -3.38 -0.94 2.02"}}, "notes": ["The two faces' tops are bound in unlike ways, so their difference includes a change of path.", "In RPBE the reactant lies above the free molecule at this structure, so barriers and rates from that state mean little there."], "run_times": ["a search for a fragment's layers with the learned potential PET-MAD (176 atoms): 6,573 s on 16 vCPUs (AMD EPYC).", "anneals by molecular dynamics, and relaxations with a learned potential, and not DFT (120 atoms): 118 s on one shared H100.", "relaxations with a learned potential, and not DFT (120 atoms): 1 s on one shared H100.", "rev-vdW-DF2 relaxation of a slab in our DFT code, 4 runs (120 atoms): 216 to 423 s each on 16 vCPUs (AMD EPYC).", "rev-vdW-DF2 single point on a slab in our DFT code, with a search for lower electronic states, 3 runs (120 to 125 atoms): 105 to 474 s each on 16 vCPUs (AMD EPYC, Intel Xeon).", "a search for a fragment's poses with the learned potential PET-MAD (101 atoms): 230 s on 16 vCPUs (Intel Xeon).", "a search for a step's saddles with the learned potential PET-MAD, 2 runs (101 to 125 atoms): 1,225 to 2,164 s each on 16 vCPUs (AMD EPYC, Intel Xeon).", "a search for a fragment's poses among spectators with the learned potential PET-MAD (125 atoms): 400 s on 16 vCPUs (AMD EPYC).", "rev-vdW-DF2 search for a saddle and its ends in our DFT code, with the learned potential PET-MAD choosing the steps (125 atoms): 2,642 s on 16 vCPUs (Intel Xeon).", "r²SCAN+rVV10 single point on a slab in our DFT code, with a search for lower electronic states, 2 runs (120 to 125 atoms): 239 to 242 s each on 16 vCPUs (AMD EPYC, Intel Xeon).", "optB88-vdW single point on a slab in our DFT code, with a search for lower electronic states, 2 runs (120 to 125 atoms): 70 to 99 s each on 16 vCPUs (AMD EPYC, Intel Xeon).", "RPBE single point on a slab in our DFT code, with a search for lower electronic states, 2 runs (120 to 125 atoms): 32 to 45 s each on 16 vCPUs (AMD EPYC).", "rev-vdW-DF2 force constants of an adsorbate by finite differences in our DFT code (125 atoms): 1,522 s on 16 vCPUs (Intel Xeon)."]}